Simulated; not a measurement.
{"material": "amorphous Si₅₉Mg₄₁ oxide", "family": "silicate glasses and oxynitrides", "design": {"base": "Si", "second": "Mg", "second_percent": 41, "third": null, "third_percent": 0, "fourth": null, "fourth_percent": 0, "nitrogen": 0}, "nominal_atomic_percent": {"Mg": 15.83, "O": 61.39, "Si": 22.78}, "method": "One cell of this glass, which learned potentials quenched from the melt and DFT then relaxed. One cell's values scatter about the glass's. Springs kept the hot anions from pairing. So fast a quench leaves more disorder than a real glass has, and the composition may really crystallise or unmix. VASP then calculated the cells in r²SCAN+rVV10 at one k-point, without spin. A learned potential proposes how the ions follow a strain or a field, and directions in which it slides are pinned. That can leave one cell's modulus a fifth too high. The moduli are Voigt's averages, an upper bound. Neighbours are counted within 1.32 times the cation's usual distance to its three nearest anions, and their means are over the cations. The mean bond length averages each kind of bond's median. The formation energy is from the elements' crystals and molecules, with no correction. The electrons' responses are plain r²SCAN's. The spectrum is of independent electrons on a finer mesh, with the empty bands raised by HSE06's shift. Tauc's line is fitted where α is 30,000 to 200,000 per cm, and no gap is given where it ends well below the cells' lowest transitions. The index is at 633 nm, from ε∞ in a finite field, with that spectrum's dispersion.", "check_against_measurements": {"summary": "Against measurements on dense films and bulk glasses of oxides and oxynitrides, this method's mean error, and its root-mean-square error in a change, were: density 1% low and 5% (45 cases); Young's modulus 18% low and 21% (29 cases); index 1% high and 3% (34 cases); dielectric constant κ 3% low and 37% (76 cases); Tauc gap 13% low and 23% (31 cases, and 1 with no value). Over amorphous materials of all sorts, they were 1% high and 2% for 50 bond lengths, and 1% high and 13% for 53 coordination numbers. No formation energy or thermal conductivity was compared.", "properties": {"density": {"bar": "met", "least_change_taken_as_resolved": "12%"}, "Young's modulus": {"bar": "missed, with an error in a change of 21% (23% among films), against a bar of 11% and 64% for predicting no change", "least_change_taken_as_resolved": "26%"}, "refractive index": {"bar": "missed, with an error in a change of 4.1% among films, against a bar of 3.5% and 19% for predicting no change", "least_change_taken_as_resolved": "7%"}, "dielectric constant κ": {"bar": "missed, with an error in a change of 37% (45% among films), against a bar of 15% and 90% for predicting no change", "least_change_taken_as_resolved": "45%"}, "Tauc gap": {"bar": "missed, with an error in a change of 23%, against a bar of 9% and 39% for predicting no change", "least_change_taken_as_resolved": "26%"}, "mean bond length": {"bar": "missed, with an error in a change of 2.7% among films, against a bar of 2% and 22% for predicting no change", "least_change_taken_as_resolved": "4%"}, "mean coordination number": {"bar": "missed, with an error in a change of 13% (15% among films), against a bar of 10% and 69% for predicting no change", "least_change_taken_as_resolved": "17%"}}}, "atoms_in_the_cell": {"Mg": 16, "O": 62, "Si": 23}, "density_g_per_cm3": 2.698, "youngs_modulus_gpa": 95.114, "mean_coordination": 4.333, "mean_bond_length_angstrom": 1.804, "formation_energy_ev_per_atom": -2.98, "static_dielectric_constant": 6.599, "refractive_index": 1.571, "tauc_gap_ev": 5.943, "bulk_modulus_gpa": 68.365, "shear_modulus_gpa": 37.502, "electronic_dielectric_constant": 2.437, "hse06_gap_between_levels_at_gamma_ev": 5.512, "failures": [], "structure_from_the_learned_potential": {"cubic_cell_side_angstrom": 10.797, "positions_angstrom": {"Mg": [[1.064, 1.115, 9.963], [10.38, 3.108, 0.549], [8.81, 9.155, 3.018], [4.103, 6.724, 6.933], [0.545, 6.664, 10.549], [7.006, 7.747, 5.945], [0.931, 8.831, 3.46], [3.903, 1.303, 0.459], [6.161, 4.867, 5.707], [9.053, 5.026, 9.575], [9.661, 6.75, 5.135], [7.311, 7.412, 0.244], [5.525, 1.198, 4.953], [0.376, 10.746, 7.38], [3.49, 10.327, 2.878], [3.777, 6.576, 10.442]], "O": [[4.716, 6.497, 8.795], [9.047, 2.923, 4.982], [1.008, 8.503, 10.497], [3.661, 8.595, 10.476], [0.626, 4.363, 8.44], [5.886, 4.137, 8.403], [2.797, 8.557, 6.835], [1.762, 3.93, 6.137], [3.342, 2.976, 4.347], [1.762, 6.343, 7.094], [8.106, 6.345, 1.929], [2.184, 0.581, 7.83], [9.547, 2.398, 2.472], [0.907, 6.253, 1.992], [4.538, 10.542, 8.854], [3.413, 1.426, 2.289], [6.407, 9.053, 9.7], [9.924, 4.899, 3.324], [9.715, 10.593, 6.216], [5.513, 6.867, 0.652], [4.794, 2.533, 10.223], [6.448, 2.98, 5.556], [4.231, 5.042, 5.868], [7.651, 6.152, 4.653], [10.059, 6.633, 9.05], [2.503, 0.05, 10.661], [7.898, 9.128, 4.746], [8.885, 7.655, 6.784], [10.232, 5.294, 6.239], [7.267, 9.751, 7.215], [9.024, 3.045, 9.886], [0.347, 8.637, 7.711], [7.354, 6.036, 9.576], [5.162, 10.406, 0.744], [4.306, 10.737, 6.208], [2.809, 9.538, 4.454], [2.207, 3.866, 2.144], [1.09, 1.754, 3.352], [4.913, 8.504, 2.582], [3.408, 6.332, 1.856], [10.347, 1.05, 8.745], [8.37, 2.379, 7.444], [2.119, 5.587, 10.262], [2.392, 5.486, 4.117], [7.354, 9.194, 1.715], [4.978, 8.16, 5.689], [8.875, 8.932, 9.143], [10.291, 10.448, 3.069], [9.969, 5.313, 0.632], [5.536, 0.023, 3.292], [7.45, 0.796, 5.445], [9.958, 7.562, 2.972], [1.414, 2.988, 10.421], [4.55, 2.0, 7.594], [7.524, 4.039, 3.076], [7.807, 0.595, 9.279], [0.636, 7.894, 5.197], [6.438, 6.228, 7.033], [5.668, 5.931, 3.113], [2.168, 9.272, 1.932], [3.241, 3.944, 8.632], [0.075, 1.143, 0.88]], "Si": [[2.971, 4.362, 5.173], [3.783, 9.226, 5.672], [4.896, 6.94, 2.11], [7.59, 9.862, 8.813], [10.664, 1.088, 2.454], [7.872, 2.324, 5.925], [8.239, 10.201, 5.897], [9.025, 3.54, 3.502], [4.653, 3.144, 8.782], [7.278, 5.663, 3.156], [9.68, 7.887, 8.142], [3.765, 0.585, 7.672], [0.783, 4.96, 6.932], [2.49, 2.499, 3.013], [9.961, 6.091, 2.146], [2.188, 5.455, 2.519], [5.928, 9.763, 2.146], [1.892, 4.19, 9.481], [2.185, 9.327, 0.323], [8.917, 1.78, 8.875], [6.141, 5.758, 8.549], [4.898, 9.604, 10.095], [1.319, 7.856, 6.631]]}}, "structure_relaxed_by_dft": {"cubic_cell_side_angstrom": 10.765, "positions_angstrom": {"Mg": [[1.062, 1.098, 9.919], [10.386, 3.101, 0.555], [8.779, 9.117, 2.998], [4.103, 6.715, 6.917], [0.547, 6.642, 10.511], [6.985, 7.732, 5.919], [0.926, 8.795, 3.449], [3.871, 1.319, 0.46], [6.149, 4.876, 5.665], [9.02, 5.004, 9.568], [9.632, 6.745, 5.116], [7.295, 7.424, 0.233], [5.494, 1.232, 4.915], [0.381, 10.73, 7.335], [3.469, 10.292, 2.858], [3.776, 6.542, 10.418]], "O": [[4.709, 6.49, 8.772], [9.02, 2.915, 4.984], [0.966, 8.488, 10.456], [3.628, 8.552, 10.438], [0.624, 4.331, 8.417], [5.895, 4.131, 8.386], [2.805, 8.527, 6.82], [1.739, 3.918, 6.105], [3.344, 2.971, 4.338], [1.744, 6.319, 7.087], [8.092, 6.32, 1.908], [2.177, 0.591, 7.802], [9.515, 2.366, 2.477], [0.904, 6.251, 1.987], [4.527, 10.489, 8.799], [3.379, 1.417, 2.284], [6.376, 9.015, 9.672], [9.913, 4.865, 3.317], [9.684, 10.577, 6.179], [5.509, 6.861, 0.648], [4.787, 2.52, 10.183], [6.418, 2.991, 5.539], [4.222, 5.033, 5.871], [7.638, 6.135, 4.631], [10.036, 6.599, 9.018], [2.506, 0.043, 10.614], [7.866, 9.099, 4.72], [8.858, 7.649, 6.761], [10.177, 5.279, 6.218], [7.242, 9.728, 7.197], [9.007, 3.029, 9.882], [0.348, 8.623, 7.696], [7.347, 6.041, 9.549], [5.124, 10.372, 0.741], [4.29, 10.711, 6.166], [2.789, 9.499, 4.432], [2.156, 3.848, 2.154], [1.075, 1.733, 3.405], [4.892, 8.483, 2.582], [3.401, 6.299, 1.834], [10.304, 1.027, 8.722], [8.324, 2.372, 7.443], [2.119, 5.566, 10.233], [2.4, 5.486, 4.109], [7.328, 9.158, 1.692], [4.976, 8.132, 5.659], [8.842, 8.899, 9.135], [10.262, 10.39, 3.057], [9.957, 5.279, 0.632], [5.517, 0.038, 3.279], [7.41, 0.8, 5.427], [9.921, 7.526, 2.983], [1.45, 2.958, 10.381], [4.552, 1.997, 7.556], [7.506, 4.018, 3.06], [7.766, 0.592, 9.284], [0.641, 7.866, 5.185], [6.426, 6.221, 7.004], [5.648, 5.906, 3.105], [2.154, 9.23, 1.921], [3.251, 3.946, 8.583], [0.119, 1.146, 0.896]], "Si": [[2.967, 4.355, 5.167], [3.778, 9.198, 5.642], [4.882, 6.92, 2.104], [7.557, 9.831, 8.797], [10.638, 1.071, 2.466], [7.837, 2.321, 5.921], [8.206, 10.175, 5.872], [9.001, 3.518, 3.5], [4.659, 3.139, 8.742], [7.26, 5.642, 3.135], [9.653, 7.866, 8.125], [3.76, 0.584, 7.632], [0.761, 4.944, 6.913], [2.465, 2.485, 3.025], [9.936, 6.063, 2.145], [2.178, 5.443, 2.513], [5.908, 9.744, 2.134], [1.904, 4.172, 9.443], [2.163, 9.291, 0.312], [8.88, 1.77, 8.867], [6.137, 5.754, 8.522], [4.863, 9.568, 10.059], [1.32, 7.835, 6.622]]}}, "run_times": ["melt and quench on the learned potential PET-MAD-S 1.6, 6 runs (101 atoms): 4,513 to 4,778 s each on 4 vCPUs (AMD EPYC).", "r²SCAN+rVV10 relaxation in VASP, 6 runs (101 atoms): 191 to 428 s each on 16 vCPUs (AMD EPYC, Intel Xeon).", "r²SCAN response to a field in VASP, 4 runs (101 atoms): 885 to 1,220 s each on 16 vCPUs (AMD EPYC).", "r²SCAN+rVV10 force constants in VASP, 4 runs (101 atoms): 427 to 846 s each on 16 vCPUs (AMD EPYC, Intel Xeon).", "r²SCAN+rVV10 elastic constants in VASP, 6 runs (101 atoms): 568 to 738 s each on 16 vCPUs (AMD EPYC, Intel Xeon).", "HSE06 levels in VASP, 4 runs (101 atoms): 90 to 158 s each on 16 vCPUs (AMD EPYC, Intel Xeon).", "r²SCAN optical spectrum in VASP, 4 runs (101 atoms): 460 to 612 s each on 16 vCPUs (AMD EPYC, Intel Xeon).", "r²SCAN response to a field in VASP (again, by damped steps, as the Born charges had missed their sum rule) (101 atoms): 1,626 s on 16 vCPUs (AMD EPYC)."]}